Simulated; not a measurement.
{"formula": "TiSe2", "space_group": "P6_3mc", "property": "orbital make-up of the electronic states", "method": {"name": "r²SCAN+rVV10, with Löwdin's projections of the states", "program": "our DFT code", "known_error": "In our tests on 61 crystals, our DFT code and VASP agreed within 0.05 eV on a centre and 1 point on a share nine times in ten, but another choice of orbitals often changes a share by 10 to 60% of itself, and typically moves a centre by 0.1 eV, or by 0.3 for an early metal's d and 0.7 for a metal's p."}, "notes": ["Our DFT code projects the states on free atoms' orbitals, made orthogonal by Löwdin's method, and our own script averages over energy, so counts and shares are approximate.", "A shell's centre is the mean energy of the middle 80% of its filled states, over all its element's atoms, and its marks are the means around their 10% and 90% points. Its count includes its share of the bonds, so a formally empty shell has one too.", "Energies are from the Fermi level, and states are counted down to −17 eV. A shell may have gaps between its marks, so its centre is a mean and needn't be a level. Weight in a distant band can pull a mark far out, and the centre too.", "Densities of states are of both spins, and are converged to about 5%, except beside narrow peaks and in dips. Those at the Fermi level are averaged over about 0.1 eV, so beside a steep edge they take in its tail.", "The rest of the states lies in shells that aren't named, such as most elements' outer s, or in no orbital, as between the atoms. Most metals' empty p shells aren't projected on, so their neighbours' counts and shares take in part of that weight.", "These states are calculated without spin–orbit coupling, which would split Se 4p."], "caution": "The crystal's structure or ground state is in some doubt; see the notes after the results.", "structure": {"cell": {"a": 3.542, "c": 12.391}, "sites": [["Ti", "2b", "1/3", "2/3", 0], ["Se", "2a", 0, 0, 0.1232], ["Se", "2b", "1/3", "2/3", 0.3775]], "relaxed_in": "r²SCAN+rVV10", "starting_structure": "a calculated one from the Open Quantum Materials Database"}, "values": {"filled_shells": {"Ti 3d": {"electrons_per_atom": 2.7, "centre_eV": -3.05, "lower_mark_eV": null, "upper_mark_eV": -1.5}, "Se 4p": {"electrons_per_atom": 4.5, "centre_eV": -3.03, "lower_mark_eV": -4.8, "upper_mark_eV": -1.3}}, "states_at_the_fermi_level_per_eV_per_atom": 0.2, "mean_states_per_eV_per_atom_in_ranges_from_the_fermi_level": {"−1.5 to 0 eV": 0.32, "−0.3 to 0 eV": 0.086, "0 to 0.3 eV": 0.45, "0 to 1.5 eV": 0.95}, "shares_at_the_fermi_level_percent": {"Ti 3d": 73, "Se 4p": 23, "the rest": 4}, "states_at_the_fermi_level_per_eV_per_atom_of_its_element": {"Ti 3d": 0.43, "Se 4p": 0.067}}, "ground_state": {"method": "r²SCAN+rVV10", "program": "our DFT code", "energy_above_hull_meV_per_atom": 6, "magnetic_order": "none"}, "notes_on_the_results": {"notes": ["Part of Ti 3d lies far down, among the s bands, which pull its lower mark down to −7.2 eV, so that isn't given as a value.", "Within 1.5 eV of the Fermi level the density of states, per eV and atom and averaged over about 0.1 eV, is highest (2.64) at +1.35 eV. Within 1.5 eV of the Fermi level it is lowest (0.080) at −0.15 eV.", "The remaining notes are on the crystal's structure and ground state.", "The crystal lies 6 meV per atom above another structure of this formula, in space group P-3m1."]}, "run_times": {"this_property": ["Our DFT code, r²SCAN+rVV10 single point with density of states (6 atoms, 432 k-points, 2,646-point k-mesh for the density of states): 14 s on 16 vCPUs (AMD EPYC)."]}}